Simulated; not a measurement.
{"material": "amorphous Ge₁₇As₈Se₇₅", "nominal_atomic_percent": {"As": 8.0, "Ge": 17.0, "Se": 75.0}, "how_its_cells_were_made": "A learned potential (a NEP) cooled 6 melts of about 100 atoms (starting temperature 1200 K) at 0.7 K/ps, under 0.3 GPa, and another, PET-MAD, annealed them. VASP, in r²SCAN+rVV10 without spin, then relaxed each glass's atoms and volume at 0 K. The melts were cooled under a load, which was chosen to bring six trial glasses near their measured densities. So fast a quench leaves more disorder than a real glass has, and the composition may really crystallise or unmix.", "cell": "Number 6 of 6. One cell's values scatter about the glass's.", "atoms_in_the_cell": {"As": 8, "Ge": 17, "Se": 75}, "structure": {"method": "A learned potential's quench, last relaxed in r²SCAN+rVV10 by our DFT code.", "cubic_cell_side_angstrom": 14.609, "positions_angstrom": {"As": [[3.5, 6.26, 4.01], [2.72, 1.1, 9.17], [12.9, 5.11, 12.49], [14.25, 10.73, 13.0], [6.57, 4.81, 13.56], [9.5, 12.73, 11.0], [14.25, 9.19, 1.16], [5.53, 3.74, 7.9]], "Ge": [[9.47, 9.77, 8.82], [8.68, 14.48, 3.35], [2.49, 12.22, 8.94], [7.46, 10.37, 6.11], [14.57, 14.08, 7.19], [0.11, 6.18, 3.67], [0.08, 12.47, 2.97], [2.3, 4.53, 8.3], [4.1, 4.49, 11.27], [5.89, 11.22, 9.19], [12.23, 8.23, 11.23], [0.56, 3.12, 0.05], [5.21, 9.29, 4.39], [13.14, 1.75, 12.91], [11.79, 6.62, 4.08], [11.85, 13.49, 4.84], [4.06, 12.67, 12.27]], "Se": [[8.02, 1.96, 13.75], [10.48, 5.68, 12.45], [6.34, 0.04, 3.75], [13.1, 11.51, 4.47], [1.92, 6.74, 2.28], [5.3, 7.45, 2.93], [8.89, 4.71, 1.65], [11.35, 7.69, 13.4], [3.47, 14.21, 1.04], [7.32, 9.83, 0.52], [7.27, 9.34, 9.67], [1.83, 4.23, 10.61], [0.78, 4.33, 5.09], [11.39, 4.73, 5.45], [3.75, 10.22, 8.93], [9.79, 7.85, 3.57], [3.66, 13.94, 7.83], [12.9, 5.72, 2.19], [8.18, 1.0, 11.57], [6.81, 12.33, 7.32], [6.76, 1.17, 5.77], [2.92, 9.9, 4.68], [13.46, 13.95, 1.6], [2.7, 7.84, 5.73], [5.96, 8.6, 6.54], [4.44, 3.67, 13.45], [9.67, 2.01, 3.84], [5.49, 2.9, 10.14], [5.59, 7.04, 13.36], [10.4, 11.89, 8.9], [9.68, 9.6, 6.42], [10.31, 7.82, 9.84], [9.87, 10.94, 12.59], [7.88, 9.67, 12.9], [8.84, 2.81, 8.4], [7.78, 3.07, 4.88], [9.83, 2.24, 10.44], [12.35, 0.61, 3.25], [9.53, 6.95, 1.41], [1.98, 13.26, 4.16], [13.64, 7.85, 4.99], [5.63, 11.52, 0.69], [0.96, 0.43, 5.24], [4.3, 5.83, 7.97], [11.51, 0.12, 13.26], [0.61, 8.59, 13.64], [7.81, 4.94, 8.83], [1.12, 5.1, 13.71], [12.74, 2.97, 0.28], [6.96, 10.8, 3.83], [12.98, 3.17, 11.01], [6.58, 4.56, 1.35], [5.99, 12.89, 10.89], [3.51, 1.75, 1.95], [1.94, 12.85, 11.17], [13.32, 10.28, 10.84], [11.76, 13.43, 11.3], [12.22, 14.35, 7.02], [10.94, 6.05, 7.35], [0.5, 11.81, 7.71], [12.46, 10.39, 0.03], [9.55, 12.89, 4.89], [5.12, 6.66, 11.08], [8.63, 6.41, 7.12], [0.31, 0.95, 8.99], [3.96, 10.83, 13.79], [1.28, 2.44, 2.24], [0.28, 5.18, 7.25], [13.69, 6.5, 10.61], [7.31, 14.52, 0.05], [0.82, 1.19, 13.21], [9.13, 13.56, 1.22], [3.14, 2.54, 7.21], [4.29, 0.14, 13.42], [1.21, 11.05, 1.48]]}}, "density": {"method": "The volume that VASP's r²SCAN+rVV10 gave after the learned potential's quench.", "known_error": "It was about 4% under the measured density in 32 chalcogenide glasses and films.", "g_per_cm3": 4.13}, "thermal_conductivity": {"method": "Calculated by the harmonic theory of Allen and Feldman, in r²SCAN+rVV10 without spin, by our plane-wave PAW DFT code. That relaxed the cell's atoms again at its volume, to 0.003 eV/Å, and found its force constants by perturbation theory, at 300 eV and Γ. They were interpolated to 4×4×4 wavevectors, with the long-ranged forces of the Born charges. A mode's diffusivity sums its couplings to the others by the heat flux, and we gave that sum's delta function a Gaussian's standard deviation of 0.38 meV, which is four spacings of the lower half of the modes. The modes have Bose–Einstein statistics, and the structure is frozen at every temperature. Anharmonicity, the long free paths of sound waves, any electrons' heat and a film's interfaces are left out.", "known_error": "It usually reads low, and it failed its check on changes. For about 35 chalcogenide glasses and films at room temperature, it gave a median of about 0.75 of the measured value, and 0.6 to 1.15 for eight in ten. Most bulk selenides read about 0.7, as did Ge₂Sb₂Te₅, the best-measured film, while one laboratory's films and two Te-rich glasses mostly read high. It followed the changes among bulk Ge–Ga–Se glasses, but among like tellurides it did worse than assuming none. Other temperatures are unchecked, and many such glasses soften or crystallise below 600 K.", "at_300_k_w_per_m_k": 0.132, "along_x_y_and_z_at_300_k_w_per_m_k": [0.154, 0.118, 0.125], "by_temperature_w_per_m_k": {"100 K": 0.119, "150 K": 0.126, "200 K": 0.13, "250 K": 0.131, "300 K": 0.132, "400 K": 0.133, "500 K": 0.134, "600 K": 0.134}}, "dielectric_response": {"method": "Perturbation theory in r²SCAN+rVV10 by our DFT code, on one shifted k-point, with the ions' part from the harmonic modes at Γ. One soft mode can dominate that part in a cell.", "known_error": "These weren't checked against measurements, and defect levels in a quenched cell's gap can inflate them. In 99 chalcogenide cells the electronic constant was a median 6% above that of a method in VASP, and the static one 9%.", "electronic_dielectric_constant": 6.52, "static_dielectric_constant": 9.44, "mean_born_charges_e": {"As": 1.78, "Ge": 2.38, "Se": -0.73}}, "run_times": ["r²SCAN+rVV10 relaxation, perturbation theory with a field and Allen–Feldman sums in our DFT code (100 atoms): 1,043 s on 16 vCPUs (AMD EPYC)."]}